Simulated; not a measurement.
{"material": "amorphous Sc₀.₈Zr₀.₂O₁.₆ on monolayer WSe₂", "family": "amorphous insulators on monolayer channels", "design": {"channel": "WSe2", "host": "Sc", "guest": "Zr", "share": 0.2, "nitrogen": 0}, "what": "one periodic stack of amorphous Sc₀.₈Zr₀.₂O₁.₆ and monolayer WSe₂, with two interfaces", "formula": "Sc40W12Zr10H8O84Se24", "method": "A stack is periodic, with one perfect trigonal prismatic sheet of 12 formula units between the two faces of a film of the insulator. The film was melted and quenched alone by the learned potential PET-MAD, with every mass set to 25 u, and four hydrogens on each face, which extra anions balance (two H₂O in an oxide). Restraints kept it within 21 Å, the anions apart, and each hydrogen on an anion near its face. That potential, with D3's dispersion, laid the sheet on the film and set the stack's height. Then r²SCAN+rVV10 relaxed its atoms for up to about eight steps at Γ, and r²SCAN at one other k-point lined up the sheet and the film's middle by the potentials at their atoms. The insulator's edges are medians over 6 cells of the glass alone, which PET-MAD quenched and r²SCAN relaxed. They are from PBE0 with 1/ε∞ of exact exchange, in one snapshot of PET-MAD's zero-point and 300 K vibrations. The sheet is cut from the 2H crystal, as r²SCAN+rVV10 relaxes that. Its edges are the free sheet's in HSE06, each moved as spin–orbit coupling moves r²SCAN's. The code is our DFT code, but for the crystal, the spin–orbit shifts and the glass's ε∞, which are VASP's.", "check_against_measurements": {"summary": "This method failed its check, against 20 barriers for holes by photoemission on MoS₂ and WS₂ of one or more layers. A change of insulator was 1.31 eV off (root mean square), where 0.5 was allowed and predicting no change gives 1.28. The values were 1.0 eV off, and the worst, one each of TiO₂ and ZnO, 2.5 eV. Three changes of channel on silica were 0.95 eV off, against 0.57. Six conduction edges by internal photoemission were from 0.4 eV too low to 1.4 eV too high. These figures are from before hydrogen was tethered to the anions in the melt. The channel's gap, which the barrier for electrons subtracts, is unchecked, as are the density, the permittivity and the bonds.", "properties": {}}, "caveats": ["The barriers rest on the dipoles of the film's faces, which the potential and the assumed amount of hydrogen set, and the standard errors leave that out. The potential feels no long-range field, and nothing keeps a film unpolarised. So a stack's barriers are for the film's middle, between faces whose own can differ by 2 eV. An insulator that is grown on a sheet may meet it quite differently, and its screening of the sheet's gap isn't included.", "A stack has a gap if r²SCAN gives it over 0.3 eV at its one k-point. The others are averaged in, and the mean is unsound if they are the majority.", "By our own rule, a cell is partly crystallised if its cations' strongest Bragg peak is over half a perfect crystal's. Glassy ones have 0.15 to 0.4 of it, and some lie between.", "The hybrid's gaps of these glasses can miss those of real films by about 2 eV either way. Silica's is 9.9 eV against a measured 8.9 (Afanas'ev and Stesmans, 2000).", "The quick quench leaves defects in some films, such as molecules of water, or silicon with under four anions."], "this_stack": {"electron_barrier_ev": 1.585, "hole_barrier_ev": 2.4, "r2scan_gap_at_one_k_point_ev": 2.28}, "mean_of_all_stacks": {"electron_barrier_ev": 1.737, "hole_barrier_ev": 2.249, "percent_with_a_gap": 100.0}, "partly_crystallised": false, "strongest_bragg_peak_of_the_cations": 0.289, "closest_pair_across_without_hydrogen": {"atoms": "Se–O", "angstrom": 2.97}, "hydrogens_on_no_anion": 0, "quench_ps": 14.1, "structure_from_learned_potential": {"lattice_angstrom": [[11.424, 0.0, 0.0], [-5.712, 9.894, 0.0], [0.0, 0.0, 25.78]], "sites_fractional": [["W", 0.1329, 0.6584, 0.0628], ["Se", 0.8001, 0.3248, 0.9974], ["Se", 0.7971, 0.3229, 0.1257], ["W", 0.2992, 0.9915, 0.0624], ["Se", 0.967, 0.6589, 0.998], ["Se", 0.9656, 0.6573, 0.1274], ["W", 0.1341, 0.1584, 0.0626], ["Se", 0.8005, 0.8253, 0.9983], ["Se", 0.7995, 0.8253, 0.1274], ["W", 0.2989, 0.4908, 0.0628], ["Se", 0.9667, 0.1582, 0.9983], ["Se", 0.9675, 0.1594, 0.1268], ["W", 0.4649, 0.825, 0.0622], ["Se", 0.1332, 0.4918, 0.9981], ["Se", 0.1324, 0.4914, 0.1274], ["W", 0.4651, 0.3237, 0.0622], ["Se", 0.1325, 0.9913, 0.998], ["Se", 0.1334, 0.9919, 0.1275], ["W", 0.6337, 0.6592, 0.0627], ["Se", 0.2994, 0.325, 0.9979], ["Se", 0.3002, 0.3249, 0.1273], ["W", 0.7996, 0.9914, 0.0627], ["Se", 0.4655, 0.6578, 0.9988], ["Se", 0.4664, 0.6589, 0.1269], ["W", 0.6314, 0.1578, 0.0615], ["Se", 0.2986, 0.8247, 0.9978], ["Se", 0.2994, 0.8253, 0.1273], ["W", 0.8003, 0.4913, 0.0621], ["Se", 0.465, 0.1577, 0.9972], ["Se", 0.4661, 0.1581, 0.1267], ["W", 0.9667, 0.825, 0.063], ["Se", 0.6332, 0.4912, 0.9983], ["Se", 0.6325, 0.4914, 0.1259], ["W", 0.9664, 0.3257, 0.0624], ["Se", 0.6334, 0.991, 0.9977], ["Se", 0.6307, 0.9915, 0.1257], ["O", 0.6447, 0.4065, 0.3442], ["Sc", 0.3783, 0.2962, 0.6621], ["Sc", 0.9912, 0.7211, 0.3296], ["O", 0.8331, 0.9767, 0.3705], ["Sc", 0.9084, 0.169, 0.3886], ["Sc", 0.4755, 0.8656, 0.5153], ["Sc", 0.5616, 0.0651, 0.4068], ["Sc", 0.5242, 0.2893, 0.7647], ["Sc", 0.4472, 0.237, 0.356], ["Sc", 0.7064, 0.4753, 0.6425], ["O", 0.5604, 0.3478, 0.6895], ["O", 0.7632, 0.9263, 0.5666], ["O", 0.3131, 0.2318, 0.2992], ["O", 0.3318, 0.586, 0.3694], ["O", 0.9212, 0.9309, 0.7009], ["O", 0.7787, 0.0696, 0.2249], ["O", 0.386, 0.8075, 0.7773], ["O", 0.577, 0.9215, 0.3621], ["Sc", 0.4015, 0.6345, 0.6087], ["O", 0.1253, 0.5369, 0.4331], ["O", 0.3418, 0.4377, 0.6998], ["O", 0.6932, 0.4559, 0.7946], ["O", 0.9995, 0.6052, 0.7132], ["O", 0.2628, 0.1018, 0.3921], ["Sc", 0.7428, 0.7347, 0.5475], ["O", 0.2715, 0.0903, 0.642], ["O", 0.6691, 0.5368, 0.5754], ["O", 0.426, 0.8446, 0.2785], ["O", 0.2822, 0.7577, 0.4984], ["O", 0.0209, 0.5463, 0.5317], ["O", 0.613, 0.6822, 0.3713], ["O", 0.8711, 0.6313, 0.4037], ["O", 0.5485, 0.6698, 0.7725], ["Zr", 0.1204, 0.7534, 0.5307], ["Sc", 0.9513, 0.2122, 0.2644], ["Sc", 0.7074, 0.4401, 0.4224], ["Sc", 0.2872, 0.387, 0.3193], ["O", 0.9049, 0.3488, 0.3977], ["O", 0.4234, 0.8149, 0.5908], ["O", 0.726, 0.9761, 0.7524], ["O", 0.4612, 0.5403, 0.2854], ["O", 0.0565, 0.1073, 0.5625], ["Zr", 0.9395, 0.8148, 0.4399], ["O", 0.4929, 0.9813, 0.6757], ["Sc", 0.306, 0.0186, 0.4558], ["Zr", 0.5553, 0.9837, 0.7463], ["O", 0.904, 0.3539, 0.232], ["O", 0.1073, 0.2201, 0.3668], ["O", 0.4723, 0.2613, 0.5606], ["Zr", 0.6214, 0.0095, 0.2851], ["Zr", 0.0686, 0.4941, 0.3544], ["O", 0.1382, 0.7538, 0.6135], ["O", 0.7917, 0.7236, 0.7931], ["Sc", 0.6098, 0.9313, 0.6246], ["O", 0.4917, 0.0344, 0.4851], ["Sc", 0.4862, 0.7151, 0.3147], ["O", 0.7699, 0.3713, 0.4877], ["O", 0.7808, 0.641, 0.6963], ["Sc", 0.7246, 0.7805, 0.7289], ["O", 0.1691, 0.7032, 0.353], ["Sc", 0.1752, 0.7342, 0.7426], ["O", 0.9358, 0.2455, 0.5524], ["O", 0.5196, 0.637, 0.5541], ["Zr", 0.1082, 0.304, 0.6016], ["Sc", 0.5979, 0.2089, 0.5294], ["O", 0.3592, 0.9153, 0.4036], ["O", 0.381, 0.3758, 0.3866], ["O", 0.6307, 0.0739, 0.5728], ["Sc", 0.3074, 0.9277, 0.6302], ["O", 0.3081, 0.3381, 0.5932], ["O", 0.9334, 0.5178, 0.3125], ["Zr", 0.2013, 0.2354, 0.4375], ["O", 0.0804, 0.1605, 0.7642], ["O", 0.3236, 0.4238, 0.4799], ["Sc", 0.9177, 0.1063, 0.7211], ["O", 0.0503, 0.6962, 0.8075], ["Sc", 0.9713, 0.7431, 0.6583], ["O", 0.2538, 0.6601, 0.6898], ["Sc", 0.8076, 0.2264, 0.609], ["O", 0.0769, 0.1657, 0.6613], ["Sc", 0.4728, 0.4343, 0.5342], ["O", 0.6628, 0.8482, 0.2787], ["Sc", 0.8322, 0.5116, 0.5448], ["O", 0.6724, 0.4397, 0.2465], ["O", 0.485, 0.7493, 0.453], ["O", 0.2041, 0.5089, 0.5983], ["O", 0.7506, 0.0615, 0.4506], ["O", 0.8284, 0.707, 0.2898], ["O", 0.4369, 0.3836, 0.808], ["O", 0.0252, 0.0316, 0.4587], ["O", 0.9838, 0.3459, 0.6507], ["O", 0.1136, 0.3936, 0.2982], ["O", 0.7236, 0.3346, 0.5925], ["O", 0.5946, 0.5074, 0.4651], ["O", 0.6231, 0.1709, 0.2413], ["O", 0.2908, 0.1716, 0.4886], ["O", 0.0245, 0.2479, 0.4607], ["Sc", 0.8617, 0.607, 0.7658], ["O", 0.5488, 0.2342, 0.423], ["Zr", 0.6033, 0.5699, 0.8212], ["O", 0.3228, 0.2005, 0.7348], ["Sc", 0.0781, 0.5521, 0.6431], ["O", 0.797, 0.0688, 0.6542], ["Sc", 0.6438, 0.5557, 0.302], ["Sc", 0.2905, 0.7139, 0.4212], ["Sc", 0.8433, 0.8861, 0.3072], ["O", 0.9931, 0.0592, 0.2768], ["O", 0.7829, 0.8355, 0.4751], ["O", 0.1244, 0.8514, 0.4626], ["Sc", 0.2589, 0.1326, 0.5632], ["O", 0.1603, 0.8795, 0.7048], ["Sc", 0.763, 0.3486, 0.2862], ["Sc", 0.1432, 0.062, 0.3244], ["Sc", 0.9754, 0.3968, 0.4743], ["Sc", 0.1434, 0.0513, 0.7091], ["O", 0.9018, 0.5636, 0.6222], ["O", 0.9054, 0.7027, 0.5147], ["Sc", 0.919, 0.9891, 0.6195], ["Sc", 0.3877, 0.6214, 0.7269], ["O", 0.4989, 0.0931, 0.3311], ["O", 0.9893, 0.8804, 0.3647], ["O", 0.5916, 0.6193, 0.8914], ["Zr", 0.8983, 0.0624, 0.502], ["Sc", 0.3168, 0.8968, 0.3246], ["O", 0.5583, 0.136, 0.7774], ["Sc", 0.6755, 0.8662, 0.4134], ["O", 0.8989, 0.8132, 0.6041], ["O", 0.2664, 0.9594, 0.5546], ["O", 0.2459, 0.5, 0.7859], ["O", 0.549, 0.7454, 0.6709], ["Zr", 0.4611, 0.5542, 0.4269], ["O", 0.1626, 0.9036, 0.2963], ["O", 0.8053, 0.181, 0.3175], ["Sc", 0.2626, 0.3279, 0.7681], ["H", 0.6831, 0.4586, 0.2099], ["H", 0.7815, 0.9893, 0.216], ["H", 0.5395, 0.1722, 0.241], ["H", 0.9817, 0.4429, 0.2353], ["H", 0.2319, 0.5203, 0.8206], ["H", 0.3985, 0.7836, 0.8118], ["H", 0.0596, 0.7429, 0.8396], ["H", 0.5658, 0.6375, 0.9246]]}, "structure_after_r2scan": {"lattice_angstrom": [[11.424, 0.0, 0.0], [-5.712, 9.894, 0.0], [0.0, 0.0, 25.78]], "sites_fractional": [["W", 0.1008, 0.6746, 0.065], ["Se", 0.7668, 0.341, 0.9999], ["Se", 0.7661, 0.3392, 0.1295], ["W", 0.2669, 0.0072, 0.065], ["Se", 0.9333, 0.6739, 0.0005], ["Se", 0.934, 0.6741, 0.1301], ["W", 0.1018, 0.1745, 0.0644], ["Se", 0.7676, 0.8415, 0.0005], ["Se", 0.7671, 0.8409, 0.1298], ["W", 0.2674, 0.5075, 0.0648], ["Se", 0.9339, 0.1745, 0.0001], ["Se", 0.9367, 0.1763, 0.1288], ["W", 0.4332, 0.8406, 0.0646], ["Se", 0.1006, 0.5081, 0.0001], ["Se", 0.1008, 0.5078, 0.1295], ["W", 0.4331, 0.3402, 0.0652], ["Se", 0.1004, 0.0067, 0.0], ["Se", 0.1008, 0.0081, 0.1299], ["W", 0.6, 0.6743, 0.065], ["Se", 0.2681, 0.3413, 0.9998], ["Se", 0.2667, 0.3407, 0.1299], ["W", 0.7671, 0.008, 0.0651], ["Se", 0.4334, 0.674, 1.0], ["Se", 0.4334, 0.6745, 0.1299], ["W", 0.6, 0.1741, 0.0647], ["Se", 0.2666, 0.8409, 0.0], ["Se", 0.2675, 0.841, 0.13], ["W", 0.7668, 0.5068, 0.0652], ["Se", 0.4331, 0.174, 0.0002], ["Se", 0.4339, 0.1738, 0.13], ["W", 0.9341, 0.8411, 0.0652], ["Se", 0.6002, 0.506, 0.0009], ["Se", 0.5993, 0.5077, 0.1298], ["W", 0.9337, 0.3416, 0.0647], ["Se", 0.6006, 0.0074, 1.0], ["Se", 0.5989, 0.007, 0.1293], ["O", 0.6489, 0.3979, 0.3419], ["Sc", 0.3864, 0.292, 0.6615], ["Sc", 0.9961, 0.7158, 0.3283], ["O", 0.838, 0.9712, 0.369], ["Sc", 0.9157, 0.1634, 0.3871], ["Sc", 0.4828, 0.8583, 0.5146], ["Sc", 0.5691, 0.0579, 0.4063], ["Sc", 0.5339, 0.2888, 0.7647], ["Sc", 0.4517, 0.2291, 0.355], ["Sc", 0.7156, 0.4718, 0.6417], ["O", 0.5692, 0.348, 0.6896], ["O", 0.7694, 0.9198, 0.5663], ["O", 0.3181, 0.2244, 0.2985], ["O", 0.3365, 0.5791, 0.3692], ["O", 0.9328, 0.9272, 0.7], ["O", 0.7749, 0.061, 0.2246], ["O", 0.396, 0.804, 0.7766], ["O", 0.5812, 0.9127, 0.3618], ["Sc", 0.4086, 0.6295, 0.608], ["O", 0.1293, 0.5331, 0.4324], ["O", 0.3478, 0.4328, 0.699], ["O", 0.7032, 0.4551, 0.7947], ["O", 0.0102, 0.601, 0.7127], ["O", 0.2689, 0.0944, 0.3916], ["Sc", 0.7508, 0.7301, 0.5465], ["O", 0.2824, 0.0864, 0.6419], ["O", 0.6777, 0.5328, 0.5749], ["O", 0.4293, 0.8379, 0.2784], ["O", 0.2896, 0.7535, 0.4977], ["O", 0.0279, 0.541, 0.5315], ["O", 0.6185, 0.6752, 0.3702], ["O", 0.8759, 0.6242, 0.4031], ["O", 0.5604, 0.6648, 0.7706], ["Zr", 0.1273, 0.7483, 0.5299], ["Sc", 0.9515, 0.2056, 0.2626], ["Sc", 0.713, 0.4327, 0.4215], ["Sc", 0.2913, 0.3795, 0.3182], ["O", 0.9097, 0.3429, 0.3975], ["O", 0.4321, 0.8107, 0.5903], ["O", 0.737, 0.9718, 0.751], ["O", 0.4651, 0.5328, 0.2853], ["O", 0.0648, 0.1019, 0.5615], ["Zr", 0.9473, 0.809, 0.4391], ["O", 0.5017, 0.9738, 0.6761], ["Sc", 0.3144, 0.0126, 0.4554], ["Zr", 0.567, 0.9817, 0.7465], ["O", 0.9063, 0.3479, 0.2305], ["O", 0.1138, 0.2114, 0.3665], ["O", 0.4809, 0.2577, 0.5605], ["Zr", 0.6228, 0.0049, 0.2848], ["Zr", 0.0736, 0.4888, 0.3538], ["O", 0.1475, 0.7483, 0.6127], ["O", 0.8026, 0.7215, 0.7928], ["Sc", 0.6199, 0.9253, 0.6239], ["O", 0.5007, 0.0288, 0.4848], ["Sc", 0.4906, 0.7097, 0.3135], ["O", 0.7753, 0.3652, 0.4873], ["O", 0.7926, 0.6383, 0.6964], ["Sc", 0.7362, 0.7759, 0.7281], ["O", 0.1751, 0.6982, 0.3525], ["Sc", 0.1859, 0.7298, 0.7421], ["O", 0.9427, 0.2392, 0.5517], ["O", 0.5277, 0.6319, 0.5535], ["Zr", 0.116, 0.2989, 0.6008], ["Sc", 0.6059, 0.2031, 0.5295], ["O", 0.3665, 0.9095, 0.4033], ["O", 0.3867, 0.3688, 0.3856], ["O", 0.6388, 0.0692, 0.5732], ["Sc", 0.3175, 0.9216, 0.6297], ["O", 0.3153, 0.332, 0.5925], ["O", 0.9386, 0.5122, 0.3118], ["Zr", 0.2086, 0.2284, 0.4368], ["O", 0.0908, 0.1575, 0.7631], ["O", 0.3306, 0.4183, 0.4791], ["Sc", 0.9281, 0.1014, 0.7203], ["O", 0.0612, 0.6963, 0.8066], ["Sc", 0.9818, 0.7398, 0.6577], ["O", 0.2647, 0.657, 0.6884], ["Sc", 0.8164, 0.2219, 0.6086], ["O", 0.0872, 0.1608, 0.6603], ["Sc", 0.4804, 0.4292, 0.5328], ["O", 0.6663, 0.8425, 0.278], ["Sc", 0.8398, 0.5064, 0.5442], ["O", 0.6926, 0.4485, 0.2435], ["O", 0.4917, 0.743, 0.4523], ["O", 0.2118, 0.5034, 0.5977], ["O", 0.7575, 0.0553, 0.4493], ["O", 0.8335, 0.7023, 0.2894], ["O", 0.4476, 0.384, 0.8077], ["O", 0.0323, 0.0262, 0.4578], ["O", 0.992, 0.3408, 0.6498], ["O", 0.114, 0.3827, 0.2986], ["O", 0.7324, 0.3306, 0.5923], ["O", 0.6004, 0.5001, 0.4639], ["O", 0.6252, 0.1687, 0.2417], ["O", 0.2998, 0.1667, 0.4883], ["O", 0.032, 0.2427, 0.4595], ["Sc", 0.872, 0.6041, 0.7659], ["O", 0.5549, 0.2273, 0.4219], ["Zr", 0.6147, 0.5701, 0.8217], ["O", 0.3325, 0.1989, 0.7347], ["Sc", 0.087, 0.548, 0.6423], ["O", 0.8075, 0.0641, 0.6532], ["Sc", 0.6487, 0.5504, 0.3013], ["Sc", 0.297, 0.7082, 0.4205], ["Sc", 0.8471, 0.8812, 0.3051], ["O", 0.9969, 0.056, 0.2758], ["O", 0.7906, 0.8305, 0.4742], ["O", 0.1318, 0.8459, 0.4616], ["Sc", 0.267, 0.1277, 0.5628], ["O", 0.1704, 0.8746, 0.7037], ["Sc", 0.7672, 0.3454, 0.2854], ["Sc", 0.1461, 0.0558, 0.3237], ["Sc", 0.9815, 0.3912, 0.4734], ["Sc", 0.1546, 0.0478, 0.7085], ["O", 0.9106, 0.5592, 0.6219], ["O", 0.9127, 0.6981, 0.5145], ["Sc", 0.928, 0.9849, 0.6184], ["Sc", 0.399, 0.6181, 0.7257], ["O", 0.5034, 0.0847, 0.3306], ["O", 0.9934, 0.8747, 0.3641], ["O", 0.5948, 0.6306, 0.8898], ["Zr", 0.9058, 0.0573, 0.5008], ["Sc", 0.3197, 0.8905, 0.3242], ["O", 0.5727, 0.1373, 0.7756], ["Sc", 0.6819, 0.8583, 0.4123], ["O", 0.9072, 0.8082, 0.6039], ["O", 0.2751, 0.9547, 0.5543], ["O", 0.2602, 0.501, 0.786], ["O", 0.5579, 0.739, 0.6696], ["Zr", 0.4661, 0.5473, 0.4256], ["O", 0.1646, 0.8964, 0.2957], ["O", 0.8084, 0.1754, 0.317], ["Sc", 0.2726, 0.326, 0.768], ["H", 0.7494, 0.5041, 0.2154], ["H", 0.7738, 0.9785, 0.2155], ["H", 0.5422, 0.1714, 0.2407], ["H", 0.9854, 0.4363, 0.2337], ["H", 0.264, 0.5246, 0.822], ["H", 0.4035, 0.7821, 0.8122], ["H", 0.073, 0.7398, 0.8396], ["H", 0.626, 0.6794, 0.9218]]}, "definitions": "The barrier for holes is the channel's valence edge less the insulator's, and that for electrons is the insulator's conduction edge less the channel's. By our own rule, the glass's valence edge passes over one filled level for every 20 anions, which in oxides usually puts it 0.2 to 0.7 eV under the highest, and with nitrogen can put it further. Its conduction edge passes over up to as many empty levels that are spread over fewer than ten atoms.", "run_times": ["r²SCAN and HSE06 on the channel in our DFT code, 2 runs (3 to 12 atoms): 24 to 45 s each on 16 vCPUs (AMD EPYC, Intel Xeon).", "melt, quench and vibrations of the glass with PET-MAD, 6 runs (104 atoms): 4,457 to 4,699 s each on 4 vCPUs (AMD EPYC).", "r²SCAN relaxation of the glass in our DFT code, 6 runs (104 atoms): 127 to 470 s each on 16 vCPUs (AMD EPYC, Intel Xeon).", "levels of the glass in our DFT code, once with HSE06 and twice with dielectric-dependent PBE0, 6 runs (104 atoms): 220 to 714 s each on 16 vCPUs (AMD EPYC, Intel Xeon).", "melt and quench of the film with PET-MAD, 16 runs (142 atoms): 1,875 to 2,496 s each on 4 vCPUs (AMD EPYC).", "relaxation of the sheet on the film with PET-MAD and D3, 16 runs (178 atoms): 267 to 753 s each on 4 vCPUs (AMD EPYC, Intel Xeon).", "r²SCAN+rVV10 relaxation of the stack in our DFT code, 16 runs (178 atoms): 90 to 401 s each on 16 vCPUs (AMD EPYC, Intel Xeon)."]}